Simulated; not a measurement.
{"formula": "Bi2TeSe2", "space_group": "R-3m", "property": "core-level binding energy in X-ray photoemission", "of": {"line": "Se 3d5/2"}, "method": {"name": "HSE06 without the valence electrons' spin–orbit coupling, with a core electron taken out of one atom in a supercell of 45 atoms, and the valence electrons relaxed (ΔSCF)", "program": "dft", "known_error": "In our tests without moments, this calculation in HSE06 put 15 measured lines of elements past Ti too low by 0.4 to 2.8 eV, so only differences between one element's crystals should be set against measurements."}, "notes": ["The hole leaves the supercell charged. The DFT code adds 0.10 eV for its periodic images, with the electrons' permittivity of 13.1 to 21.6 that it gives in r²SCAN.", "Counted from the valence band's top, an energy tells as much of that top as of the atom's charge, and a spectrum that is counted from the Fermi level would lie higher.", "If the valence band's top is mainly of the p states of Te, spin–orbit coupling would raise it, and the energy with it, by tenths of an eV.", "The energies are the calculation's own, with no measured line to set their scale. In the supercell, the DFT code's search for a lower state of the electrons was off. Satellites, vibrations and surfaces are left out.", "The remaining notes are on the crystal's structure and ground state.", "The ground state's two gaps alone don't show whether spin–orbit coupling has inverted the bands.", "Without spin–orbit coupling, the gap in r²SCAN+rVV10 of a compound of Pb, Bi or Po can be far wider than the real one, as it is in PbTe and Bi₂Te₃.", "With spin–orbit coupling a gap in r²SCAN+rVV10 is usually too narrow, unless the bands are inverted, so it needn't be nearer the real one than the gap without."], "caution": "The crystal's structure or ground state is in some doubt; see the notes after the results.", "values": {"binding_energy_from_the_valence_band_top_eV": 52.32, "counted_from": "the valence band's top"}, "structure": {"cell": {"a": 4.236, "c": 29.873}, "sites": [["Bi", "6c", 0, 0, 0.4043], ["Te", "3a", 0, 0, 0], ["Se", "6c", 0, 0, 0.2122]], "relaxed_in": "r²SCAN+rVV10", "starting_structure": "a calculated one from the Materials Project"}, "ground_state": {"method": "r²SCAN+rVV10", "program": "dft", "energy_above_hull_meV_per_atom": 41, "magnetic_order": "none"}, "notes_on_the_results": {"notes": ["The same calculation in plain r²SCAN gives 53.49 eV. Part of that difference is the core's own, and alike in all of the element's crystals.", "The remaining notes are on the crystal's structure and ground state.", "Another structure of this formula, one from the Materials Project in space group R3m, lies 40 meV per atom below the crystal."]}, "run_times": {"this_property": ["HSE06 single point (5 atoms, 54 k-points): 13 s on 16 vCPUs (AMD EPYC).", "r²SCAN DFPT permittivity and Born charges with their ground state (5 atoms, 338 k-points, 1,352-point k-mesh for the density and further k-points of its own for the field's response): 37 s on 16 vCPUs (AMD EPYC).", "pydefect, image-charge correction: 2 s on 4 vCPUs (AMD EPYC).", "HSE06 ΔSCF core-level binding energy from a ground state and a spin-polarised core-hole run (45 atoms, 6 k-points): 21 min on 32 vCPUs (AMD EPYC).", "r²SCAN+rVV10 single point (5 atoms, 54 k-points): 5 s on 4 vCPUs (AMD EPYC).", "r²SCAN single point (5 atoms, 54 k-points): 5 s on 4 vCPUs (AMD EPYC).", "r²SCAN ΔSCF core-level binding energy from a ground state and a spin-polarised core-hole run (45 atoms, 6 k-points): 2.1 min on 16 vCPUs (AMD EPYC).", "Together these used 12 vCPU-hours."]}}